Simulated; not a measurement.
{"title": "Ga(C₂H₅)₃(g) → Ga(C₂H₅)₂* + C₂H₅*, at two bonded surface atoms (bare Al and bare Sb) on AlSb(110)", "sort": "dissociative adsorption", "process": "epitaxy on AlSb from the vapour, or its doping, pretreatment or contamination", "equation": "Ga(C₂H₅)₃(g) → Ga(C₂H₅)₂* + C₂H₅*", "surface": "AlSb(110): unreconstructed, and the face of cleavage rather than the usual one of growth. It is clean. The site is two bonded surface atoms (Al and Sb), which are bare. In the equation, * marks a group on the surface.", "molecules": ["triethylgallium"], "series": [{"series": "dissociative adsorption, as the crystal changes (reaction: Ga(C₂H₅)₃(g) → Ga(C₂H₅)₂* + C₂H₅*; face: (110); cover of the other sites: none; site: two bonded surface atoms)", "what_changes": "the crystal", "here": "AlSb, at two bonded surface atoms (bare Al and bare Sb)"}, {"series": "dissociative adsorption, as the reaction changes (crystal: AlSb; face: (110); cover of the other sites: none; at two bonded surface atoms (bare Al and bare Sb))", "what_changes": "the reaction", "here": "Ga(C₂H₅)₃(g) → Ga(C₂H₅)₂* + C₂H₅*"}], "method": {"slab": "The slab has 5 atomic layers, and was built at the bulk's r²SCAN+rVV10 lattice constants. Its lowest layer is held, as is the underside's ending of H. The top's reconstruction and cover were chosen, and weren't tested against others. For this record DFT relaxed all but the 24 held atoms of the slab's 72 (Al₃₀Sb₃₀H₁₂), in a periodic cell of 13.06 by 12.32 Å at 90° (1.61 nm²) that is 27.5 Å high.", "dft": "Plane-wave PAW DFT in our DFT code, with a cutoff of 510 eV (around which the plane waves fade out), a 2×2 mesh of k-points shifted from Γ by 0.5 and 0.5 of a step, Gaussian smearing of 0.02 eV and a dipole correction. Each gas is one molecule in a box, at the same cutoff. Structures were converged on r²SCAN+rVV10's own forces, to 0.03 eV/Å unless a doubt says otherwise, by our optimiser, in which a learned potential only chooses the next point. Each energy is then a single point with a search for lower electronic states, magnetic ones included. The values in HSE06-D3(BJ), rev-vdW-DF2, RPBE and ωB97M-V are such single points on r²SCAN+rVV10's structures, and not those methods' own minima or saddles. RPBE has no dispersion term, so can put a state that dispersion binds, as it does a large adsorbed molecule, far too high.", "search": "Paths were searched with the potential PET-MAD (PET-MAD-S 1.6, learned from r²SCAN without spin), with D3(BJ) added. From 2 choices of reacting atoms it relaxed 104 poses with the bonds half made, tried to climb from 17 of them to saddles, and drove the bonds from 10 other starts, and found 12 paths, repeats included. The choices were of these sorts: Ga(C₂H₅)₂ goes to the Al atom and C₂H₅ to the Sb atom; Ga(C₂H₅)₂ goes to the Sb atom and C₂H₅ to the Al atom. 3 of the lowest paths were then tried in DFT. The record gives one that runs downhill from the gas if there is one, and otherwise the lowest, preferring those without side reactions. Each saddle has a negative curvature in DFT, and was followed down on both sides. A lower path, or another reaction altogether, may exist. Any barrier between the gas and the path's start wasn't searched for in DFT.", "zero_point_terms": "They are harmonic, from the vibrations of 20 atoms at and around the reacting bonds, with all the others held. Each is for r²SCAN+rVV10's own states, and needn't suit a method whose value is between others. None is given for a value whose free molecule isn't wholly among those atoms.", "warnings": "The optimiser's points go through the program's interface for dynamics, which can warn of a trajectory's energy whenever the search jumps to an unrelated structure. A real change of electronic state at a given structure shows against its single point, and is then listed as a doubt."}, "known_errors": ["This sort of step missed our check against measurements. Against 3 measured activation energies of hydrides' and HCl's sticking on Si(001) and Ge(001), with zero-point terms added and the lowest of our mechanisms for each, r²SCAN+rVV10 was off by 0.33 eV on average (98% of their mean size), and too low in each. On the same structures the error was 0.26 eV (77%) in HSE06-D3(BJ), 0.21 eV (62%) in rev-vdW-DF2, 0.19 eV (57%) in RPBE. An apparent activation energy of sticking is only a rough measure of the saddle's energy from the gas.", "In 94 random steps of this kind, a second search with two to four times the tries found a path more than 0.1 eV lower, or one with no barrier, in 6, where barriers averaged 1.0 eV. Six slower ones hadn't ended, and neither search can find a mechanism that wasn't among its routes.", "On our structures, mostly of non-metals, VASP's single points repeated 133 of r²SCAN+rVV10's barriers to 0.008 eV on average (1% of their mean size), and 159 reaction energies to 0.012 eV (1%). A finer k-mesh moved such values by under 0.01 eV on average (under 1%), and by 0.17 eV at most.", "Energies are electronic ones, extrapolated to no smearing, with no zero-point, thermal or entropy terms and no spin–orbit coupling. They hold for this slab and coverage, and the slab's size wasn't varied for this case."], "reacting_bonds": {"site_and_mechanism": "Ga(C₂H₅)₂ goes to the Sb atom and C₂H₅ to the Al atom", "bonds_to_form": ["Ga73–Sb4", "C74–Al8"], "bonds_to_break": ["Ga73–C74"]}, "outcome": "One saddle was found on the path.", "values": [{"quantity": "barrier", "definition": "The energy of the saddle less that of the path's start.", "eV": {"r²SCAN+rVV10": 0.02, "HSE06-D3(BJ)": 0.01, "rev-vdW-DF2": 0.01, "RPBE": -0.04, "ωB97M-V": -0.01}, "agreement": "The slab's 4 methods with dispersion lie on both sides of zero, and span 0.03 eV.", "zero_point_term_to_add_eV": {"r²SCAN+rVV10": -0.02}}, {"quantity": "saddle's energy from the gas", "definition": "The energy of the saddle less that of the reactants apart. It's negative where the saddle lies below the gas's level.", "eV": {"r²SCAN+rVV10": -1.24, "HSE06-D3(BJ)": -1.45, "rev-vdW-DF2": -1.01, "RPBE": 0.2, "ωB97M-V": -1.32}, "agreement": "The slab's 4 methods with dispersion agree on the sign, and span 0.44 eV, or 35% of r²SCAN+rVV10's value. RPBE, without dispersion, has the opposite sign to r²SCAN+rVV10."}, {"quantity": "reverse barrier", "definition": "The energy of the saddle less that of the path's end.", "eV": {"r²SCAN+rVV10": 0.44, "HSE06-D3(BJ)": 0.53, "rev-vdW-DF2": 0.52, "RPBE": 0.66, "ωB97M-V": 0.49}, "agreement": "The slab's 4 methods with dispersion span 0.09 eV, or 20% of r²SCAN+rVV10's value.", "zero_point_term_to_add_eV": {"r²SCAN+rVV10": 0.02}}, {"quantity": "largest rise", "definition": "Each method's own largest rise from one state to a later one, between the reactants and the products, among the states that it calculated. In r²SCAN+rVV10 it's from the path's start to the saddle.", "eV": {"r²SCAN+rVV10": 0.02, "HSE06-D3(BJ)": 0.01, "rev-vdW-DF2": 0.01, "RPBE": 0.24, "ωB97M-V": 0.0}, "agreement": "The slab's 4 methods with dispersion span 0.02 eV.", "zero_point_term_to_add_eV": {"r²SCAN+rVV10": -0.02}}, {"quantity": "adsorption energy", "definition": "The energy of the path's start less that of the reactants apart. It's negative where the gas binds, before it reacts. Only places near the reacting sites were searched.", "eV": {"r²SCAN+rVV10": -1.27, "HSE06-D3(BJ)": -1.46, "rev-vdW-DF2": -1.01, "RPBE": 0.24, "ωB97M-V": -1.32}, "agreement": "The slab's 4 methods with dispersion agree on the sign, and span 0.45 eV, or 35% of r²SCAN+rVV10's value. RPBE, without dispersion, has the opposite sign to r²SCAN+rVV10."}, {"quantity": "reaction energy", "definition": "The energy of the path's end less that of the reactants apart. It's negative where the step releases energy. The product is the minimum in which this path ends, and may not be the lowest.", "eV": {"r²SCAN+rVV10": -1.68, "HSE06-D3(BJ)": -1.98, "rev-vdW-DF2": -1.53, "RPBE": -0.46, "ωB97M-V": -1.82}, "agreement": "The slab's 4 methods with dispersion agree on the sign, and span 0.45 eV, or 27% of r²SCAN+rVV10's value. RPBE, without dispersion, has the same sign as r²SCAN+rVV10."}, {"quantity": "reaction energy to the lowest product found", "definition": "The same equation's energy, to the lowest product of a separate search over sites and conformers, which a learned potential proposed and DFT relaxed. No path to that product was calculated. This case's series take this value. Its route or site, before it relaxed: Ga(C₂H₅)₂ goes to the Sb atom and C₂H₅ to the Al atom. In it Sb4 is bonded to Al7, Al16, Ga73 and Al8; Al8 is bonded to C74, Sb20, Sb5 and Sb4; Ga73 is bonded to C88, C81, Sb4 and Sb6; C74 is bonded to H79, H80, C75 and Al8.", "eV": {"r²SCAN+rVV10": -1.89, "HSE06-D3(BJ)": -2.17, "rev-vdW-DF2": -1.68, "RPBE": -0.53, "ωB97M-V": -1.94}, "agreement": "The slab's 4 methods with dispersion agree on the sign, and span 0.49 eV, or 26% of r²SCAN+rVV10's value. RPBE, without dispersion, has the same sign as r²SCAN+rVV10."}], "rate_constants": {"about": "log₁₀ of rates in s⁻¹ over one saddle at one site, by harmonic transition-state theory. Each takes its method's energies, and r²SCAN+rVV10's quantum vibrations of the atoms that the zero-point terms cover, with those under 50 cm⁻¹ raised to that. The spread is that of the methods with dispersion. It isn't the whole error, since tunnelling, other paths, anharmonic motion and the other atoms' entropy are left out. None is given where a barrier is too low for the theory, or from a molecule that the method binds by under 3kT. They haven't been checked against measurements, and aren't rates of growth or etching.", "tables": [{"of": "Backwards from the path's end over the saddle.", "rates": [{"celsius": 400, "log10_per_second": {"r²SCAN+rVV10": 8.7, "HSE06-D3(BJ)": 8.0, "rev-vdW-DF2": 8.1, "RPBE": 7.0, "ωB97M-V": 8.3}, "spread_in_decades": 0.7}, {"celsius": 550, "log10_per_second": {"r²SCAN+rVV10": 9.3, "HSE06-D3(BJ)": 8.8, "rev-vdW-DF2": 8.8, "RPBE": 8.0, "ωB97M-V": 9.0}, "spread_in_decades": 0.5}, {"celsius": 700, "log10_per_second": {"r²SCAN+rVV10": 9.7, "HSE06-D3(BJ)": 9.3, "rev-vdW-DF2": 9.3, "RPBE": 8.6, "ωB97M-V": 9.5}, "spread_in_decades": 0.4}]}]}, "states": {"about": "All of these are r²SCAN+rVV10's, unless a key names another method. An atom's number is its place in the cell, and a bonded neighbour is any atom within about 1.3 times the sum of the covalent radii, which at a saddle can be a mere contact. Energies count from the surface before the step, with any arriving gas far away. An imaginary wavenumber is from DFT's curvature along a direction that the optimiser's model gave, so its size is a lower limit. A slab's gap and edges are those of the whole thin slab at its k-points, surface states and underside included, so they aren't the material's own. Those points omit Γ, so they can overstate even the slab's gap, and serve only to compare states. Where a molecule has no bound empty level, its LUMO is a state of its box. The dipole is the whole cell's, and is positive where its positive end is on top.", "in_order": [{"state": "the surface before the step", "is": "a minimum", "bonded_neighbours_Å": {"Sb4": "Al7 2.64, Al8 2.64, Al16 2.68", "Al8": "Sb20 2.63, Sb5 2.64, Sb4 2.64"}, "bader_charges_e": {"Sb4": -1.59, "Al8": 1.65}, "gap_eV": {"r²SCAN+rVV10": 1.44, "HSE06-D3(BJ)": 1.76}, "band_edges_from_the_vacuum_eV": {"r²SCAN+rVV10": {"highest_filled": -5.35, "lowest_empty": -3.91}, "HSE06-D3(BJ)": {"highest_filled": -5.51, "lowest_empty": -3.74}}, "dipole_e_Å": 0.14}, {"state": "the arriving gas", "is": "a molecule of GaC₆H₁₅", "lengths_Å": {"Ga73–C74": 1.97}, "bonded_neighbours_Å": {"Ga73": "C81 1.97, C74 1.97, C88 1.97", "C74": "H79 1.09, H80 1.10, C75 1.53, Ga73 1.97"}, "bader_charges_e": {"Ga73": 1.27, "C74": -0.36}, "homo_lumo_gap_eV": {"r²SCAN+rVV10": 4.66, "HSE06-D3(BJ)": 5.38}}, {"state": "the path's start", "is": "a minimum", "energy_eV": -1.27, "lengths_Å": {"Ga73–Sb4": 2.76, "C74–Al8": 2.14, "Ga73–C74": 2.27}, "bonded_neighbours_Å": {"Sb4": "Al7 2.63, Al16 2.65, Al8 2.76, Ga73 2.76", "Al8": "C74 2.14, Sb20 2.67, Sb5 2.68, Sb4 2.76, Ga73 2.74", "Ga73": "C88 1.97, C81 1.98, C74 2.27, Al8 2.74, Sb4 2.76", "C74": "H80 1.10, H79 1.11, C75 1.53, Al8 2.14, Ga73 2.27"}, "bader_charges_e": {"Sb4": -1.6, "Al8": 1.9, "Ga73": 1.13, "C74": -0.72, "sum over the atoms from the gas": -0.32}, "gap_eV": {"r²SCAN+rVV10": 1.49, "HSE06-D3(BJ)": 1.82}, "dipole_e_Å": 0.56, "other_bonds_since_the_reactants": "Al8–Ga73 formed"}, {"state": "the saddle", "is": "a saddle", "energy_eV": -1.24, "lengths_Å": {"Ga73–Sb4": 2.66, "C74–Al8": 2.06, "Ga73–C74": 2.6}, "angles_deg": {"C74–Ga73–Sb4": 98, "Ga73–C74–Al8": 76}, "imaginary_wavenumber_per_cm": 42, "bonded_neighbours_Å": {"Sb4": "Al7 2.63, Al16 2.65, Al8 2.74, Ga73 2.66", "Al8": "C74 2.06, Sb20 2.68, Sb5 2.68, Sb4 2.74", "Ga73": "C88 1.97, C81 1.98, Sb4 2.66", "C74": "H80 1.09, H79 1.11, C75 1.53, Al8 2.06"}, "bader_charges_e": {"Sb4": -1.62, "Al8": 1.96, "Ga73": 1.1, "C74": -0.74, "sum over the atoms from the gas": -0.36}, "gap_eV": {"r²SCAN+rVV10": 1.47, "HSE06-D3(BJ)": 1.8}, "dipole_e_Å": 0.6}, {"state": "the path's end", "is": "a minimum", "energy_eV": -1.68, "lengths_Å": {"Ga73–Sb4": 2.61, "C74–Al8": 1.98, "Ga73–C74": 4.32}, "bonded_neighbours_Å": {"Sb4": "Ga73 2.61, Al7 2.64, Al16 2.67, Al8 2.75", "Al8": "C74 1.98, Sb20 2.67, Sb5 2.69, Sb4 2.75", "Ga73": "C81 1.97, C88 1.97, Sb4 2.61", "C74": "H80 1.10, H79 1.10, C75 1.53, Al8 1.98"}, "bader_charges_e": {"Sb4": -1.48, "Al8": 2.0, "Ga73": 1.02, "C74": -0.67, "sum over the atoms from the gas": -0.49}, "gap_eV": {"r²SCAN+rVV10": 1.47, "HSE06-D3(BJ)": 1.8}, "dipole_e_Å": 0.53}]}, "structures": {"about": "Positions in Å of the reacting groups and the atoms that hold them, with the vacuum along +z. The slab is periodic in its plane, so two bonded atoms may be printed a cell apart. The minima and saddles are r²SCAN+rVV10's.", "the path's start": "Sb4 2.12 4.33 16.21; Sb5 6.51 4.30 16.36; Al7 -0.06 5.69 15.65; Al8 4.39 5.90 16.02; Al16 2.23 2.97 13.93; Sb20 4.33 7.58 13.95; Ga73 3.11 5.63 18.44; C74 4.48 7.27 17.66; C75 5.28 7.33 18.97; H76 5.70 8.33 19.10; H77 4.67 7.13 19.86; H78 6.10 6.61 18.96; H79 5.19 7.64 16.90; H80 3.69 8.03 17.64; C81 1.66 6.79 19.11; C82 0.56 7.20 18.14; H83 -0.14 7.93 18.57; H84 0.96 7.66 17.23; H85 -0.06 6.33 17.88; H86 1.22 6.28 19.98; H87 2.16 7.68 19.49; C88 4.12 4.29 19.49; C89 3.63 4.28 20.94; H90 4.17 3.53 21.54; H91 3.79 5.25 21.43; H92 2.57 4.05 21.02; H93 3.96 3.32 19.03; H94 5.19 4.50 19.43", "the saddle": "Sb4 2.14 4.45 16.06; Sb5 6.50 4.32 16.35; Al7 -0.11 5.72 15.62; Al8 4.41 5.98 16.09; Al16 2.22 2.91 13.91; Sb20 4.35 7.60 13.96; Ga73 2.91 5.25 18.47; C74 4.42 7.23 17.73; C75 5.24 7.12 19.02; H76 5.60 8.10 19.33; H77 4.66 6.71 19.85; H78 6.11 6.47 18.89; H79 5.01 7.89 17.06; H80 3.51 7.81 17.87; C81 1.57 6.49 19.23; C82 0.57 7.12 18.27; H83 -0.07 7.87 18.75; H84 1.07 7.63 17.43; H85 -0.12 6.36 17.88; H86 1.05 5.94 20.02; H87 2.15 7.28 19.73; C88 4.08 4.01 19.46; C89 3.74 4.02 20.96; H90 4.38 3.33 21.51; H91 3.89 5.01 21.40; H92 2.71 3.74 21.15; H93 3.93 3.02 19.04; H94 5.12 4.27 19.29", "the path's end": "Sb4 2.22 4.62 15.99; Sb5 6.51 4.32 16.37; Al7 -0.15 5.69 15.59; Al8 4.52 6.11 16.17; Al16 2.20 2.96 13.89; Sb20 4.38 7.61 13.96; Ga73 2.38 3.19 18.17; C74 4.30 7.05 17.90; C75 4.39 6.11 19.10; H76 4.14 6.61 20.04; H77 3.70 5.26 19.01; H78 5.39 5.68 19.21; H79 5.07 7.83 17.98; H80 3.34 7.57 17.88; C81 1.32 3.73 19.73; C82 0.67 5.10 19.64; H83 0.11 5.35 20.55; H84 1.40 5.89 19.49; H85 -0.04 5.15 18.81; H86 0.56 2.95 19.87; H87 1.98 3.66 20.60; C88 3.61 1.65 18.05; C89 3.97 0.99 19.38; H90 4.57 0.09 19.24; H91 4.54 1.67 20.02; H92 3.08 0.70 19.94; H93 3.07 0.95 17.40; H94 4.50 1.98 17.51"}, "run_times": ["relaxations with the learned potential PET-MAD and D3(BJ) (72 atoms): 22 s on 8 vCPUs (AMD EPYC).", "search for the step's paths with the learned potential PET-MAD and D3(BJ) (94 atoms): 2,491 s on 16 vCPUs (AMD EPYC).", "r²SCAN+rVV10 relaxation in our DFT code, with the learned potential PET-MAD choosing the steps, 7 runs (72 to 94 atoms): 45 to 148 s each on 16 vCPUs (AMD EPYC).", "r²SCAN+rVV10 single point in our DFT code, with a search for lower electronic states, 10 runs (72 to 94 atoms): 98 to 307 s each on 16 vCPUs (AMD EPYC, AMD EPYC 9755, Intel Xeon).", "r²SCAN+rVV10 relaxation of a molecule in our DFT code, with the learned potential PET-MAD choosing the steps (22 atoms): 70 s on 8 vCPUs (AMD EPYC).", "r²SCAN+rVV10 single point of a molecule in our DFT code, with a search for lower electronic states (22 atoms): 33 s on 8 vCPUs (AMD EPYC).", "r²SCAN+rVV10 search for saddles and their ends in our DFT code, with the learned potential PET-MAD choosing the steps (94 atoms): 867 s on 16 vCPUs (AMD EPYC).", "search for the lowest product with the learned potential PET-MAD and D3(BJ) (94 atoms): 345 s on 16 vCPUs (Intel Xeon).", "rev-vdW-DF2 single point in our DFT code, with a search for lower electronic states, 2 runs (72 to 94 atoms): 94 to 178 s each on 16 vCPUs (AMD EPYC, AMD EPYC 9755).", "RPBE single point in our DFT code, with a search for lower electronic states, 2 runs (72 to 94 atoms): 68 to 152 s each on 16 vCPUs (AMD EPYC 9755, Intel Xeon).", "HSE06-D3(BJ) single point in our DFT code, with a search for lower electronic states, 2 runs (72 to 94 atoms): 21 to 24 s each on one H100.", "ωB97M-V single point in our DFT code, with a search for lower electronic states, 2 runs (72 to 94 atoms): 64 to 73 s each on one H100.", "rev-vdW-DF2 single point of a molecule in our DFT code, with a search for lower electronic states (22 atoms): 21 s on 8 vCPUs (AMD EPYC).", "RPBE single point of a molecule in our DFT code, with a search for lower electronic states (22 atoms): 14 s on 8 vCPUs (AMD EPYC).", "HSE06-D3(BJ) single point of a molecule in our DFT code, with a search for lower electronic states (22 atoms): 16 s on one H200.", "ωB97M-V single point of a molecule in our DFT code, with a search for lower electronic states (22 atoms): 17 s on one H200.", "rev-vdW-DF2 single points on 3 structures in our DFT code, with a search for lower electronic states (94 atoms): 750 s on 16 vCPUs (Intel Xeon).", "RPBE single points on 3 structures in our DFT code, with a search for lower electronic states (94 atoms): 264 s on 16 vCPUs (Intel Xeon).", "HSE06-D3(BJ) single points on 3 structures in our DFT code, with a search for lower electronic states (94 atoms): 73 s on one H100.", "ωB97M-V single points on 3 structures in our DFT code, with a search for lower electronic states (94 atoms): 220 s on one H100.", "r²SCAN+rVV10 force constants by finite differences in our DFT code, 4 runs (72 to 94 atoms): 1,170 to 4,882 s each on 16 vCPUs (Intel Xeon).", "r²SCAN+rVV10 force constants by finite differences in our DFT code (22 atoms): 732 s on 8 vCPUs (AMD EPYC)."]}